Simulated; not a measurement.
{"formula": "V6MoMn5", "space_group": "Immm", "property": "electric field gradients and quadrupole couplings", "method": {"name": "r²SCAN", "program": "dft", "known_error": "In our tests on 74 crystals, none a known magnet or with a U, 83 quadrupole couplings lay typically 10% from the measured ones, but small ones can be far off, and in four salts with nearly degenerate d orbitals Fe's Mössbauer splittings were mostly 1.6 to 3 times too large."}, "notes": ["The gradients are for atoms at rest. Vzz is the tensor's principal value of largest size. A coupling is the size of eQVzz/h, for the isotope's tabulated quadrupole moment Q (Stone, IAEA, INDC(NDS)-0833, 2021). A site's number counts its element's sites in the structure's order.", "The gradients are those of the magnetic state, whose order, uneven filling of the orbitals or slight distortion can give a site a gradient or an asymmetry that the structure's symmetry forbids. Where it makes a site's atoms differ, the largest is given. An NQR line leaves out the hyperfine field of that order, which would split it.", "The remaining notes are on the crystal's structure and ground state.", "r²SCAN can give a metal moments that are too large, or that the real one lacks, and can choose the wrong order.", "r²SCAN's large moments on V made several metals' volumes over 5% too large in our tests."], "caution": "Some of these results are doubtful; see the notes after them.", "structure": {"cell": {"a": 4.221, "b": 6.003, "c": 12.663}, "sites": [["V", "4g", 0, 0.2521, 0], ["V", "8l", 0, 0.2488, 0.3325], ["Mo", "2b", 0, 0.5, 0.5], ["Mn", "2c", 0.5, 0.5, 0], ["Mn", "4i", 0, 0, 0.1695], ["Mn", "4j", 0.5, 0, 0.3335]], "relaxed_in": "r²SCAN", "starting_structure": "a calculated one from the Alexandria database"}, "values": {"sites": {"V1": {"Vzz_1e21_V_per_m2": 0.36, "asymmetry": 0.77, "Vzz_axis": "along c", "isotope": "51V", "quadrupole_coupling_size_MHz": 0.446, "highest_NQR_line_MHz": 0.09}, "V2": {"Vzz_1e21_V_per_m2": 0.16, "asymmetry": 0.97, "Vzz_axis": "along a", "isotope": "51V", "quadrupole_coupling_size_MHz": 0.195, "highest_NQR_line_MHz": 0.038}, "Mo": {"Vzz_1e21_V_per_m2": -0.89, "asymmetry": 0.47, "isotope": "95Mo", "quadrupole_coupling_size_MHz": 0.475, "highest_NQR_line_MHz": 0.137}, "Mn1": {"Vzz_1e21_V_per_m2": -2.56, "asymmetry": 0.03, "isotope": "55Mn", "quadrupole_coupling_size_MHz": 20.5, "highest_NQR_line_MHz": 6.13}, "Mn2": {"Vzz_1e21_V_per_m2": 1.17, "asymmetry": 0.12, "isotope": "55Mn", "quadrupole_coupling_size_MHz": 9.31, "highest_NQR_line_MHz": 2.78}, "Mn3": {"Vzz_1e21_V_per_m2": 0.19, "asymmetry": 0.27, "isotope": "55Mn", "quadrupole_coupling_size_MHz": 1.51, "highest_NQR_line_MHz": 0.445}}}, "ground_state": {"method": "r²SCAN", "program": "dft", "energy_above_hull_meV_per_atom": 15, "magnetic_order": "ferrimagnetic"}, "notes_on_the_results": {"notes": ["At V1, a coarser mesh of k-points changes the gradient by 14%.", "At V2, a coarser mesh of k-points changes the gradient by 22%.", "By Löwdin's projections, V1's d orbitals hold 3.92 electrons, and dxy + dx²−y² − (dxz + dyz)/2 − dz² is +0.03, with z along the axis of Vzz; V2's d orbitals hold 3.93 electrons, and dxy + dx²−y² − (dxz + dyz)/2 − dz² is +0.02, with z along the axis of Vzz. These counts move charge from anions to cations, so they compare only between sites with like neighbours, and to about 0.03 electron. A positive imbalance makes Vzz more positive, but uneven p orbitals, which aren't counted, often outweigh it.", "At Mo, Mn1, Mn2 and Mn3, a coarser mesh of k-points may change the gradient by up to a quarter, or by 0.04 × 10²¹ V/m² where it is small.", "Where the asymmetry is near 1, Vzz's sign and axis say little.", "The remaining notes are on the crystal's structure and ground state.", "A non-collinear magnetic order, of which none was calculated, is likely to be lower."]}, "run_times": {"this_property": ["r²SCAN single point with electric field gradients, 2 runs (12 atoms, spin-polarised): 34 s (540 k-points) and 63 s (1,125 k-points) on 16 vCPUs (AMD EPYC).", "r²SCAN single point (12 atoms, 540 k-points, spin-polarised): 40 s on 16 vCPUs (AMD EPYC).", "Together these used 37 vCPU-minutes."]}}